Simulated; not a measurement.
{"formula": "AgInSeS", "space_group": "I2_12_12_1", "property": "Raman spectrum", "method": {"name": "harmonic modes at Γ, from force constants by displacements in r²SCAN+rVV10, and Born charges and Raman tensors by perturbation theory in r²SCAN, with Placzek's formula for a powder's areas at 532 nm and 300 K, off resonance", "program": "The DFT code, with our own scripts for the modes, their symmetries and their areas", "known_error": "In our tests on 40 insulators, half of 110 measured Raman lines were met within 1.4%, and nine in ten within 7%."}, "notes": ["Strongest means of largest area. Widths aren't calculated, and a narrow line may stand taller.", "Only a few kinds of bond are examined in naming a mode's motion, so it may also stretch others.", "Stability away from Γ wasn't calculated.", "The remaining notes are on the crystal's structure and ground state.", "r²SCAN+rVV10 puts Cu's and Ag's filled d levels too high, so such a compound's gap is typically 0.6 to 1.1 eV too narrow, and can close."], "caution": "Some of these results are doubtful; see the notes after them.", "values": {"lines_allowed_by_symmetry": 21, "strongest_line_cm-1": null, "strongest_line_percent_of_area": null, "strongest_line_efficiency_1e-9_per_cm_per_sr": null, "total_efficiency_1e-9_per_cm_per_sr": null, "lines": [{"frequency_cm-1": 4, "symmetry": "B2", "area_percent_of_strongest": null, "kinetic_energy_and_motion": "Ag 73%"}, {"frequency_cm-1": 32, "symmetry": "B3", "area_percent_of_strongest": null, "kinetic_energy_and_motion": "Ag 71%"}, {"frequency_cm-1": 45, "symmetry": "B1", "area_percent_of_strongest": null, "kinetic_energy_and_motion": "Ag 48%, In 36%"}, {"frequency_cm-1": 52, "symmetry": "A", "area_percent_of_strongest": null, "kinetic_energy_and_motion": "Ag 74%"}, {"frequency_cm-1": 65, "symmetry": "B2", "area_percent_of_strongest": null, "kinetic_energy_and_motion": "In 51%, Se 24%, Ag 23%"}, {"frequency_cm-1": 68, "symmetry": "B3", "area_percent_of_strongest": null, "kinetic_energy_and_motion": "In 57%, Ag 33%"}, {"frequency_cm-1": 102, "symmetry": "B3", "area_percent_of_strongest": null, "kinetic_energy_and_motion": "Ag 46%, In 34%, Se 18%"}, {"frequency_cm-1": 131, "symmetry": "B2", "area_percent_of_strongest": null, "kinetic_energy_and_motion": "In 49%, Ag 46%"}, {"frequency_cm-1": 132, "symmetry": "A", "area_percent_of_strongest": null, "kinetic_energy_and_motion": "In 52%, Ag 25%, Se 22%"}, {"frequency_cm-1": 146, "symmetry": "B2", "area_percent_of_strongest": null, "kinetic_energy_and_motion": "Se 75%, Ag 23%"}, {"frequency_cm-1": 147, "symmetry": "B1", "area_percent_of_strongest": null, "kinetic_energy_and_motion": "Se 78%, Ag 18%"}, {"frequency_cm-1": 189, "symmetry": "A", "area_percent_of_strongest": null, "kinetic_energy_and_motion": "Se 69%, In 26%"}, {"frequency_cm-1": 199, "symmetry": "B1", "area_percent_of_strongest": null, "kinetic_energy_and_motion": "Se 63%, S 19%, In 18%"}, {"frequency_cm-1": 204, "symmetry": "B3", "area_percent_of_strongest": null, "kinetic_energy_and_motion": "In 48%, Se 40%"}, {"frequency_cm-1": 217, "symmetry": "B2", "area_percent_of_strongest": null, "kinetic_energy_and_motion": "Se 62%, In 36%"}, {"frequency_cm-1": 226, "symmetry": "B1", "area_percent_of_strongest": null, "kinetic_energy_and_motion": "S 75%, Se 23%; stretches Ag–S"}, {"frequency_cm-1": 227, "symmetry": "B3", "area_percent_of_strongest": null, "kinetic_energy_and_motion": "S 72%, Ag 15%; stretches Ag–S"}, {"frequency_cm-1": 283, "symmetry": "B2", "area_percent_of_strongest": null, "kinetic_energy_and_motion": "S 78%, In 17%; stretches In–S and Ag–S"}, {"frequency_cm-1": 290, "symmetry": "A", "area_percent_of_strongest": null, "kinetic_energy_and_motion": "S 91%; stretches Ag–S and In–S"}, {"frequency_cm-1": 308, "symmetry": "B3", "area_percent_of_strongest": null, "kinetic_energy_and_motion": "S 85%; stretches In–S"}, {"frequency_cm-1": 314, "symmetry": "B1", "area_percent_of_strongest": null, "kinetic_energy_and_motion": "S 92%; stretches In–S"}], "optical_modes_by_where_symmetry_allows_them": {"Raman": "4A", "Raman and infrared": "5B1 + 6B2 + 6B3"}, "mean_electronic_permittivity": 7.38}, "structure": {"cell": {"a": 5.875, "b": 6.081, "c": 11.544}, "sites": [["Ag", "4c", 0, 0.25, 0.1054], ["In", "4c", 0, 0.25, 0.6253], ["Se", "4a", 0.757, 0, 0.25], ["S", "4b", 0.25, 0.9792, 0]], "relaxed_in": "r²SCAN+rVV10", "starting_structure": "a calculated one from the Materials Project"}, "ground_state": {"method": "r²SCAN+rVV10", "program": "dft", "energy_above_hull_meV_per_atom": 5, "magnetic_order": "none"}, "notes_on_the_results": {"notes": ["In r²SCAN+rVV10 the least direct gap is only 0.61 eV, under our limit of 0.7 eV, below which a response of third order depends strongly on the gap, and may not be converged. So the lines' areas are unsettled, and nothing that rests on them counts as a value.", "Its lines under 50 cm⁻¹ aren't counted among the strongest, in the shares or in the efficiencies. They lie close to the laser's own line, and their areas go nearly as the inverse square of an unsure frequency. As calculated, and in percent of the strongest line above 50 cm⁻¹, those areas are 7 at 4, 8 at 32 and 7 at 45 cm⁻¹.", "By the unsettled areas, the line of largest area above 50 cm⁻¹, at 189 cm⁻¹ and of symmetry A, has an efficiency of 7560 × 10⁻⁹ per cm and steradian, and 38% of the area of all the transverse lines above 50 cm⁻¹. Together, they have 19727 × 10⁻⁹ per cm and steradian.", "The line at 290 cm⁻¹ is 71% as strong as the strongest, so the calculation's error could make them change places.", "In the vibration at 189 cm⁻¹, with the largest move of an atom taken as 0.1 Å, the first-order changes of length include +0.03 Å for Ag–S (2.52 Å long), −0.09 Å for In–Se (2.58 Å long) and +0.05 Å for Ag–Se (2.67 Å long).", "With a least direct gap of only 0.61 eV in r²SCAN+rVV10, the Raman strengths are rough, and in our test a gap of 1.2 eV gave ZnO the wrong strongest line. They grow fast as a gap narrows, so any error in the gap shows in them, and a laser of 2.33 eV that is near the real gap, or above it, gives other strengths, by resonance.", "The lowest frequency is too near zero to tell whether the crystal would distort, since for such a vibration a real one under 20 cm⁻¹ can't be told from an imaginary one.", "The polar mode at 4 cm⁻¹ is so soft that a small error in the forces would move it far.", "Polar modes are given at their transverse frequencies, with only the Raman area that is scattered within about 15 cm⁻¹ of those. Their longitudinal and oblique waves scatter at other frequencies, up to 331 cm⁻¹, and are left out of the lines, the total and the shares."]}, "run_times": {"this_property": ["r²SCAN+rVV10 finite-difference Γ-point phonons with their ground state, 2 runs (8 atoms): 1.8 min (200 k-points) and 7.2 min (720 k-points) on 16 vCPUs (AMD EPYC).", "r²SCAN DFPT permittivity and Born charges with their ground state (8 atoms, 200 k-points, further k-points of its own for the field's response): 53 s on 16 vCPUs (AMD EPYC).", "r²SCAN DFPT Raman tensors and χ⁽²⁾ with their ground state (8 atoms, 4×4×4 k-mesh, 7×7×7 k-mesh for the density and further k-points of its own for the field's response): 6.9 min on 16 vCPUs (AMD EPYC).", "Together these used 4.5 vCPU-hours."]}}